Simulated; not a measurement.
{"property": "formation energy and charge levels of a defect in a 2D semiconductor or insulator", "host": "monolayer GaSe (GaSe type)", "formula": "GaSe", "defect": "Ag on a site of Se", "symbol": "Ag_Se", "series": ["Atoms on a site of Se, in monolayer GaSe, with what is put in changing", "Monolayers with Ag on the site of an anion, with the host changing"], "method": "Plane-wave PAW DFT in our DFT code, on a free-standing monolayer that repeats only in its plane, with no symmetry and no vibrations. r²SCAN+rVV10 made 72 rough relaxations in a cell of 48 sites at one k-point, from different sites, remade bonds, random moves and net spins, and from the lowest neutral shapes among 120 relaxations in a learned potential. The search had no starts from the learned potential PET-MAD. In 3,051 other cases its starts gave a neutral form over 0.1 eV (4% of a typical gap) below the other first starts' in 1.0%, and such a form of another defect in 2.4%. That test covered only neutral states. r²SCAN+rVV10 relaxed the lowest few at each charge in the main cell of 144 sites at Γ, and HSE06, which has no dispersion here, relaxed the lowest few of those, and each charge's shape at the next. r²SCAN+rVV10 also tried HSE06's lowest. rev-vdW-DF2 relaxed only r²SCAN+rVV10's lowest, or failing that HSE06's. Each of these three functionals has its own lattice, which is held. Forces were brought under 0.025 eV/Å. The charges from −2 to +2 were tried. The screened hybrid is a single point on HSE06's structure. It is r²SCAN with a share of exact exchange that follows the sheet's calculated screening, from 13% at short range to 100% at long range. Spin–orbit coupling is only in the values that name it, which are single points with any moment along the normal. Each listed charge's lowest state in the main cell was tested by our DFT code's search for lower electronic states. A charged cell is corrected to a lone defect by our own form of the dielectric-slab correction (after Komsa and others, Phys. Rev. X 4, 031044), with r²SCAN+rVV10's static polarisabilities and the far atoms' potentials.", "lab_check_and_known_error": "This kind missed its lab check for levels, sites and ionisation energies, and passed it for the type of doping. The levels were measured by tunnelling in Mo and W dichalcogenides on substrates, while these sheets are free, and are themselves uncertain by 0.1 to 0.35 eV. With spin–orbit shifts added, HSE06's one-electron levels missed 21 measured depths by 0.30 eV on average (14% of the gap, against a mark of 10%), mostly by being shallower, and ordered 87% of clearly different pairs rightly. Its charge transition levels missed 12 by 0.29 eV (15%), the screened hybrid's by 0.27 (14%), and both ordered only 55% rightly. HSE06 had the measured type of doping in 24 of 26 cases, and the site, shape or spin in 10 of 14, some of them measured on thicker crystals, and two hosts' ionisation energies missed by 3% on average. Before doubtful measurements were set aside those were 25 of 29, 10 of 15 and, for three hosts, 6%. No formation energy was checked against a measurement. In r²SCAN+rVV10, and mostly in Mo and W dichalcogenides, a cell about twice as large moved formation energies and levels by 0.02 eV on average (under 1% of the mean energy or gap), though a shallow carrier's can move by 0.2. In that functional VASP repeated 49 formation energies to 0.02 eV on average (0.7% of their mean size), and 99 levels to under 0.01 eV (0.3% of the gap). In 59 cases from across this kind, a search with three times the starts found an HSE06 state that was over 0.1 eV lower (4% of a typical gap) at 10 of 195 charges, by up to 0.85 eV, though at none in a Mo or W dichalcogenide.", "definitions": "A defect counts as named while its guests stay near their sites and no other atom leaves its own by most of a bond. Other defects of the same atoms, such as swaps, weren't searched in full. Charge transition levels are thermodynamic, between the lowest shapes and spins found at each charge, and include the weakly screened energy of charging a sheet in vacuum. Of the band gaps, only the screened hybrid's and G₀W₀'s have that energy too, so a level just beyond another method's edge (a negative depth) can be inside a free sheet's gap. The screened hybrid's depths can be a few tenths of an eV too large, as its gap is mostly wider than G₀W₀'s and lacks spin–orbit coupling. A substrate or a dielectric would narrow the gap, and make donors and acceptors shallower. A carrier spreads over the cell if its mean weight on the outer half of the atoms is over 60% of that on all. A charge that is only such a carrier isn't counted, and a method that doesn't hold a charge has no value for its levels. A defect that is positive at mid-gap acts as a donor, and one that is negative as an acceptor, while a neutral one may still be a deep trap. There two charges are given where a level lies within 0.1 eV, and a neutral defect's spread carrier counts as given up. The screening length is 2π times the in-plane polarisability. One-electron levels are Kohn–Sham eigenvalues above that method's valence band, aligned by the far atoms with no charge correction. They're among the ten bands on either side of the last filled one, less those that spread over the cell. Without spin or spin–orbit coupling each holds two electrons. HSE06's solid reservoirs have r²SCAN+rVV10's cells, which are scaled to its own minimum unless they hold layers, chains or molecules. In a limit that is rich in one of the host's elements, the monolayer sets the other's, and no further compound is considered. A method in which the monolayer is unstable against its elements has no such limits. Heights count from the bent sheet, and nearest atoms are in Å from the defect's middle, with z along the normal. Moments are Hirshfeld's. A small v is a vacancy.", "notes": ["At the charge +2, r²SCAN+rVV10 didn't hold a further hole at the defect, though a run held it with the same atoms as another defect."], "host_values": {"lattice_constants_Å": {"HSE06": [3.776], "r²SCAN+rVV10": [3.751], "rev-vdW-DF2": [3.793]}, "bonds_in_HSE06_Å": {"Ga–Ga": [2.46], "Ga–Se": [2.47]}, "band_gap_eV": {"HSE06": 2.85, "screened hybrid": 3.74, "r²SCAN+rVV10": 2.59, "rev-vdW-DF2": 1.86, "r²SCAN+rVV10 with spin–orbit coupling": 2.57, "G₀W₀ from r²SCAN, on HSE06's structure": 3.68}, "valence_band_from_the_vacuum_eV": {"HSE06": -6.31, "screened hybrid": -6.79, "r²SCAN+rVV10": -6.08, "rev-vdW-DF2": -6.02, "r²SCAN+rVV10 with spin–orbit coupling": -6.06}, "static_screening_length_in_r²SCAN+rVV10_Å": 37.5, "carriers_trapped_by_the_perfect_sheet": {"about": "In the same cells and methods, the sheet with no defect was searched for a pair of holes or of electrons that traps itself, from joined atoms and broken bonds, and in HSE06 for a single carrier, from a few distortions. A positive depth means that they are lower trapped than in the band, and a negative one that the state is metastable. No barrier to trapping was calculated, and none of this was checked against a measurement.", "states": [{"carriers": "two electrons", "structure_in_HSE06": "One Ga lies 0.44 Å inwards and 0.91 Å sideways from a site of Ga, with 2 Ga at 2.42 and 2.65 Å and 2 Se at 2.49 Å. From it, that site's other neighbours are 1 Se at 3.48 Å. One Ga lies 0.45 Å inwards and 0.92 Å sideways from a site of Ga, with 2 Ga at 2.42 and 2.65 Å and 2 Se at 2.48 and 2.50 Å. From it, that site's other neighbours are 1 Se at 3.50 Å. Those two sites are 4.51 Å apart.", "transition": "(0/-2)", "below_the_conduction_band_eV": {"HSE06": -0.55, "screened hybrid": -0.11, "r²SCAN+rVV10": -0.57}}, {"carriers": "a hole", "structure_in_HSE06": "No bond is made or broken. The largest moment is 0.08 μB, on Se.", "transition": "(+1/0)", "above_the_valence_band_eV": {"HSE06": -0.27, "screened hybrid": 0.17}}, {"carriers": "two holes", "structure_in_HSE06": "Of the host's atoms, these have drawn apart: Ga–Ga from 2.46 to 4.26 Å.", "transition": "(+2/0)", "above_the_valence_band_eV": {"HSE06": -0.57, "screened hybrid": -0.21, "r²SCAN+rVV10": -0.91}}]}, "formation_energy_eV_per_formula_unit": {"HSE06": -1.42, "r²SCAN+rVV10": -1.26, "rev-vdW-DF2": -1.06}}, "formation_energy_when_neutral_eV": {"from fcc Ag and solid Se (P3_121)": {"HSE06": 3.66, "r²SCAN+rVV10": 3.77, "rev-vdW-DF2": 3.21}, "on the two limits": "They are lower bounds, since a guest's own compounds with the host's elements may form first, which can raise them by several eV.", "Ga-rich, with Ag from fcc Ag": {"HSE06": 2.25, "r²SCAN+rVV10": 2.51, "rev-vdW-DF2": 2.15}, "Se-rich, with Ag from fcc Ag": {"HSE06": 3.66, "r²SCAN+rVV10": 3.77, "rev-vdW-DF2": 3.21}}, "charge_with_the_Fermi_level_at_mid_gap": {"HSE06": "+1 or 0", "screened hybrid": "+1 or 0", "r²SCAN+rVV10": "+1 or 0", "rev-vdW-DF2": "+1"}, "charges_stable_within_the_gap": {"HSE06": [1, 0, -1], "screened hybrid": [1, 0, -1]}, "charge_transition_levels": [{"transition": "(+1/0)", "from_the_vacuum_eV": {"HSE06": -4.87, "screened hybrid": -4.99, "r²SCAN+rVV10": -4.88, "rev-vdW-DF2": -4.96, "r²SCAN+rVV10 with spin–orbit coupling": -4.88}, "above_the_valence_band_eV": {"HSE06": 1.44, "screened hybrid": 1.81, "r²SCAN+rVV10": 1.2, "rev-vdW-DF2": 1.06, "r²SCAN+rVV10 with spin–orbit coupling": 1.17}, "below_the_conduction_band_eV": {"HSE06": 1.41, "screened hybrid": 1.93, "r²SCAN+rVV10": 1.39, "rev-vdW-DF2": 0.81, "r²SCAN+rVV10 with spin–orbit coupling": 1.39}}, {"transition": "(0/-1)", "from_the_vacuum_eV": {"HSE06": -4.15, "screened hybrid": -4.14, "r²SCAN+rVV10": -4.23, "rev-vdW-DF2": -4.44, "r²SCAN+rVV10 with spin–orbit coupling": -4.23}, "above_the_valence_band_eV": {"HSE06": 2.16, "screened hybrid": 2.66, "r²SCAN+rVV10": 1.85, "rev-vdW-DF2": 1.58, "r²SCAN+rVV10 with spin–orbit coupling": 1.83}, "below_the_conduction_band_eV": {"HSE06": 0.68, "screened hybrid": 1.08, "r²SCAN+rVV10": 0.74, "rev-vdW-DF2": 0.28, "r²SCAN+rVV10 with spin–orbit coupling": 0.74}}, {"transition": "(-1/-2)", "from_the_vacuum_eV": {"HSE06": -2.94, "screened hybrid": -3.03, "r²SCAN+rVV10": -2.94, "rev-vdW-DF2": -3.17, "r²SCAN+rVV10 with spin–orbit coupling": -2.94}, "above_the_valence_band_eV": {"HSE06": 3.37, "screened hybrid": 3.77, "r²SCAN+rVV10": 3.14, "rev-vdW-DF2": 2.85, "r²SCAN+rVV10 with spin–orbit coupling": 3.12}, "below_the_conduction_band_eV": {"HSE06": -0.53, "screened hybrid": -0.03, "r²SCAN+rVV10": -0.55, "rev-vdW-DF2": -0.98, "r²SCAN+rVV10 with spin–orbit coupling": -0.55}, "notes_on_the_results": {"caution": ["In HSE06 and the screened hybrid the perfect sheet's own level for trapped electrons is deeper than this one or within 0.2 eV of it, so in this step the defect holds them little better, if at all."]}}], "agreement_of_the_methods": "HSE06, r²SCAN+rVV10 and rev-vdW-DF2 agree on the sign of the formation energy from the elements, and span 0.56 eV, or 15% of the largest. HSE06, screened hybrid, r²SCAN+rVV10 and rev-vdW-DF2 agree on its charge at mid-gap, though a level lies close to there. From the vacuum, the 4 functionals' (+1/0) levels span 0.12 eV, or 4% of HSE06's gap. From the vacuum, the 4 functionals' (0/-1) levels span 0.30 eV, or 11% of HSE06's gap. From the vacuum, the 4 functionals' (-1/-2) levels span 0.23 eV, or 8% of HSE06's gap.", "states": [{"charge": 1, "method": "HSE06", "net_spin_μB": 0, "structure": "One Ag lies 0.20 Å outwards from a site of Se, with 3 Ga at 2.66 Å.", "Bader_charges_e": ["Ag -0.14"], "one_electron_levels_in_the_gap_eV": {"HSE06": ["2.09 (×2): empty, 53% on Ga, 30% on Se, 17% on Ag", "2.74: empty, 48% on Ga, 39% on Se, 14% on Ag"], "r²SCAN+rVV10 with spin–orbit coupling": ["1.66 (×2): empty", "1.72 (×2): empty", "2.38 (×2): empty"]}, "charge_correction_eV": 0.75, "nearest_atoms": ["Ag 0.00 0.00 2.50", "Ga 1.95 1.12 1.08", "Ga 0.01 -2.24 1.08", "Ga -1.94 1.13 1.07", "Se -3.71 0.01 2.33", "Se -1.85 -3.22 2.33", "Se -1.85 3.23 2.33", "Se 1.87 -3.22 2.33", "Se 3.74 0.01 2.34", "Se 1.88 3.23 2.33"], "next_states_found": [{"higher_by_eV": {"HSE06": 0.23}, "net_spin_μB": 0, "structure": "One Ag lies 1.97 Å inwards from a site of Se, with 6 Ga at 2.52 (×3) and 2.86 (×3) Å and 1 Se at 2.82 Å."}]}, {"charge": 0, "method": "HSE06", "net_spin_μB": 1, "structure": "One Ag lies 0.20 Å outwards and 0.08 Å sideways from a site of Se, with 3 Ga at 2.57 Å.", "largest_moments_μB": ["Ga 0.22", "Ag 0.20", "Ga 0.07", "Ga 0.07"], "Bader_charges_e": ["Ag -0.21"], "one_electron_levels_in_the_gap_eV": {"HSE06": ["0.02: up, filled, 59% on Se, 37% on Ga", "1.44: up, filled, 51% on Ga, 31% on Se, 18% on Ag", "2.39: up, empty, 52% on Ga, 32% on Se, 16% on Ag", "0.09: down, filled, 54% on Se, 38% on Ga, 8% on Ag", "2.25: down, empty, 52% on Ga, 30% on Se, 17% on Ag", "2.50: down, empty, 52% on Ga, 32% on Se, 16% on Ag"], "r²SCAN+rVV10 with spin–orbit coupling": ["0.01: filled", "0.05: filled", "1.37: filled", "1.88: empty", "2.00: empty", "2.10: empty", "2.50: empty"]}, "nearest_atoms": ["Ag 0.00 0.00 2.57", "Ga 1.99 0.84 1.18", "Ga 0.27 -2.14 1.18", "Ga -1.91 1.10 1.26", "Se -1.72 -3.18 2.35", "Se 1.90 3.08 2.35", "Se -3.79 -0.01 2.40", "Se -1.89 3.29 2.40"], "next_states_found": [{"higher_by_eV": {"HSE06": 0.22}, "net_spin_μB": 1, "structure": "One Ga lies 0.46 Å inwards and 0.98 Å sideways from a site of Ga, with 1 Ga at 2.42 Å, 2 Se at 2.50 Å and 1 Ag at 2.79 Å. One Ag lies 0.28 Å inwards and 0.70 Å sideways from a site of Se, with 3 Ga at 2.60 (×2) and 2.79 Å and 2 Se at 3.15 Å. Those two sites are 2.47 Å apart."}]}, {"charge": -1, "method": "HSE06", "net_spin_μB": 0, "structure": "One Ga lies 0.58 Å from the sheet's middle plane, in a hollow, with 3 Ga at 2.51 and 2.83 (×2) Å, 2 Se at 2.64 Å and 1 Ag at 2.71 Å. One Ag lies 0.17 Å outwards and 1.19 Å sideways from a site of Ga, with 4 Ga at 2.60 (×2), 2.71 and 2.82 Å and 2 Se at 3.12 Å. A site of Se is empty, and around it Ga–Ga is 3.19 Å, against 3.78 Å in the perfect sheet. Those two sites are 2.47 Å apart.", "Bader_charges_e": ["Ga +0.32", "Ag -0.13"], "one_electron_levels_in_the_gap_eV": {"HSE06": ["0.06 (×2): filled, 64% on Se, 34% on Ga", "0.28: filled, 48% on Se, 45% on Ga, 8% on Ag", "1.14: filled, 58% on Ga, 36% on Se, 6% on Ag", "2.64: empty, 54% on Ga, 35% on Se, 12% on Ag"], "r²SCAN+rVV10 with spin–orbit coupling": ["0.05 (×4): filled", "0.23 (×2): filled", "1.03 (×2): filled", "2.24 (×2): empty"]}, "charge_correction_eV": 0.72, "nearest_atoms": ["Ga 1.65 0.95 0.56", "Ag -0.61 -0.35 1.31", "Ga -1.58 -2.75 1.08", "Ga -3.17 0.01 1.08", "Se 0.41 2.40 2.38", "Se 2.29 -0.85 2.38", "Ga 0.23 0.13 -1.34", "Ga 2.31 3.60 1.31", "Ga 4.27 0.20 1.31", "Ga 4.13 0.24 -1.15", "Ga 2.27 3.45 -1.15", "Se 4.22 2.44 2.41", "Se 2.31 -0.85 -2.43", "Se 0.42 2.42 -2.43", "Se 0.31 -3.97 2.26", "Se -3.29 2.26 2.26", "Se -3.34 -4.03 2.28", "Se -5.16 -0.87 2.28", "Ga 2.29 -2.97 1.19", "Ga -1.43 3.47 1.19"], "next_states_found": [{"higher_by_eV": {"HSE06": 0.07}, "net_spin_μB": 0, "structure": "One Ag lies 0.36 Å outwards and 0.10 Å sideways from a site of Se, with 3 Ga at 2.47 and 2.56 (×2) Å. Around a taken site of Se, Ga–Ga has closed from 3.78 to 2.88 Å."}, {"higher_by_eV": {"HSE06": 0.27}, "net_spin_μB": 2, "structure": "One Ag lies 0.20 Å outwards from a site of Se, with 3 Ga at 2.51 Å."}]}, {"charge": -2, "method": "HSE06", "net_spin_μB": 1, "structure": "One Ga lies 0.60 Å inwards and 1.35 Å sideways from a site of Ga, with 3 Ga at 2.52 and 2.84 (×2) Å, 2 Se at 2.63 Å and 1 Ag at 2.71 Å. One Ag lies 1.30 Å sideways from a site of Ga, with 4 Ga at 2.54 (×2) and 2.71 (×2) Å. A site of Se is empty, and around it Ga–Ga is 3.48 Å, against 3.78 Å in the perfect sheet. Those two sites are 2.47 Å apart.", "largest_moments_μB": ["Ga 0.15", "Ga 0.15", "Ag 0.14", "Ga 0.06", "Ga 0.06", "Se 0.05", "Se 0.05"], "Bader_charges_e": ["Ga +0.32", "Ag -0.21"], "one_electron_levels_in_the_gap_eV": {"HSE06": ["0.09: up, filled, 64% on Se, 35% on Ga", "0.13: up, filled, 64% on Se, 32% on Ga", "0.40: up, filled, 47% on Ga, 46% on Se, 8% on Ag", "1.31: up, filled, 58% on Ga, 35% on Se, 7% on Ag", "2.07: up, filled, 53% on Ga, 33% on Se, 13% on Ag", "0.11: down, filled, 64% on Se, 36% on Ga", "0.15: down, filled, 64% on Se, 32% on Ga", "0.55: down, filled, 49% on Ga, 41% on Se, 10% on Ag", "1.38: down, filled, 59% on Ga, 34% on Se, 7% on Ag", "2.71: down, empty, 54% on Ga, 34% on Se, 12% on Ag"], "r²SCAN+rVV10 with spin–orbit coupling": ["0.10 (×2): filled", "0.13 (×2): filled", "0.36: filled", "0.47: filled", "1.21: filled", "1.26: filled", "1.96: filled", "2.35: empty"]}, "charge_correction_eV": 2.88, "nearest_atoms": ["Ga 1.63 0.94 0.67", "Ag -0.66 -0.38 1.25", "Ga -3.13 0.21 1.20", "Ga -1.39 -2.81 1.20", "Ga 0.23 0.13 -1.25", "Se 2.35 -0.85 2.46", "Se 0.44 2.47 2.46", "Ga 2.33 3.61 1.36", "Ga 4.29 0.22 1.36", "Ga 2.29 3.44 -1.09", "Ga 4.13 0.26 -1.09", "Se 4.26 2.46 2.46", "Se 0.44 2.43 -2.36", "Se 2.32 -0.84 -2.36", "Se -5.14 -0.83 2.32", "Se -3.29 -4.03 2.32", "Ga 2.31 -2.97 1.25", "Ga -1.42 3.49 1.25", "Se -3.34 2.45 2.37", "Se 0.45 -4.12 2.37", "Ga -1.49 -3.09 -1.28", "Ga -3.42 0.25 -1.28"]}], "lowest_neutral_shapes_of_the_search": [{"method": "r²SCAN+rVV10, roughly, in the small cell", "above_the_lowest_eV": 0.0, "net_spin_μB": 1, "structure": "One Ag lies 0.07 Å outwards and 0.08 Å sideways from a site of Se, with 3 Ga at 2.52 Å."}, {"method": "r²SCAN+rVV10, roughly, in the small cell", "above_the_lowest_eV": 0.3, "net_spin_μB": 1, "structure": "One Ga lies 0.45 Å inwards and 0.97 Å sideways from a site of Ga, with 1 Ga at 2.40 Å, 2 Se at 2.49 Å and 1 Ag at 2.72 Å. One Ag lies 0.42 Å inwards and 0.69 Å sideways from a site of Se, with 3 Ga at 2.55 (×2) and 2.72 Å and 2 Se at 3.14 Å. Those two sites are 2.46 Å apart."}, {"method": "r²SCAN+rVV10, roughly, in the small cell", "above_the_lowest_eV": 0.32, "net_spin_μB": 1, "structure": "One Ag lies 1.83 Å inwards from a site of Se, with 6 Ga at 2.44, 2.46 (×2), 2.82 and 2.99 (×2) Å and 1 Se at 2.86 Å."}, {"method": "r²SCAN+rVV10, roughly, in the small cell", "above_the_lowest_eV": 0.68, "net_spin_μB": 1, "structure": "One Ga lies 0.22 Å inwards and 1.00 Å sideways from a site of Ga, with 2 Ga at 2.43 and 2.60 Å, 1 Ag at 2.44 Å and 1 Se at 2.53 Å. From it, that site's other neighbours are 1 Se at 3.75 Å. One Ag lies 0.26 Å beyond the sheet's outer plane of atoms, in a hollow, with 2 Ga at 2.44 and 2.53 Å and 2 Se at 2.61 and 2.84 Å. A site of Se is empty, and around it Ga–Ga is 3.74 Å, against 3.75 Å in the perfect sheet. Those two sites are 2.45 Å apart."}], "run_times": ["r²SCAN+rVV10 single point in our DFT code (48 atoms): 17 s on 4 vCPUs (AMD EPYC).", "r²SCAN+rVV10 rough relaxations of the search, up to eight in turn, in our DFT code, 17 runs (48 atoms): 102 to 2,941 s each on 4 vCPUs (AMD EPYC 9755).", "relaxations with a learned potential, and not DFT (48 atoms): 5 s on one shared H100.", "r²SCAN+rVV10 single point in our DFT code, 6 runs (144 atoms): 64 to 272 s each on 16 vCPUs (AMD EPYC, AMD EPYC 9755).", "r²SCAN+rVV10 relaxation in our DFT code, 12 runs (144 atoms): 242 to 824 s each on 16 vCPUs (AMD EPYC 9755).", "HSE06 single point in our DFT code (144 atoms): 14 s on one H200.", "HSE06 relaxation in our DFT code, 16 runs (144 atoms): 15 to 39 s each on one H100.", "HSE06 search for a lower electronic state in our DFT code, 5 runs (144 atoms): 48 to 61 s each on one H100.", "r²SCAN+rVV10 search for a lower electronic state in our DFT code, 4 runs (144 atoms): 558 to 649 s each on 16 vCPUs (AMD EPYC 9755).", "screened hybrid single point in our DFT code (144 atoms): 48 s on one H200.", "screened hybrid single point with a search for a lower electronic state in our DFT code, 4 runs (144 atoms): 64 to 165 s each on one H100.", "rev-vdW-DF2 single point in our DFT code (144 atoms): 47 s on 16 vCPUs (AMD EPYC).", "rev-vdW-DF2 relaxation with a search for a lower electronic state in our DFT code, 4 runs (144 atoms): 175 to 653 s each on 16 vCPUs (AMD EPYC 9755).", "r²SCAN+rVV10 spin–orbit single point in our DFT code (144 atoms): 16 s on one H200.", "r²SCAN+rVV10 spin–orbit single point with a search for a lower electronic state in our DFT code, 4 runs (144 atoms): 24 to 62 s each on one H100."]}